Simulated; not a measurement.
{"defect": "a vacancy of O", "passivant": "F", "place": "0.1 Å into the amorphous Al₂O₃ from interface 1, bixbyite In₂O₃(001) under amorphous Al₂O₃", "stack": "amorphous Al₂O₃ on bixbyite In₂O₃(001)", "series": ["the passivants of one O vacancy (at O118, a vacancy of O) in a stack of amorphous Al₂O₃ on bixbyite In₂O₃(001), by the passivant", "F at the O vacancy of amorphous Al₂O₃ in a stack of amorphous Al₂O₃ on bixbyite In₂O₃(001), by its depth at interface 1, bixbyite In₂O₃(001) under amorphous Al₂O₃"], "model": "The clean cell has 230 atoms and is 10.2 × 10.2 Å in the plane. It repeats 15 Å of bixbyite In₂O₃ and 12 Å of amorphous Al₂O₃, with no vacuum. The periodic stack has 15 Å of bixbyite In₂O₃(001), at its own lattice, and 12 Å of amorphous Al₂O₃, with two abrupt interfaces and no hydrogen. The glass was melted and quenched between the crystal's faces, with springs to keep the crystal whole, on the learned potential NEP89, and then annealed on the learned potential PET-MAD, while a restraint kept the layers from polarising along the normal. This one was chosen from 8 that r²SCAN relaxed, by their energies, gaps, built-in fields and odd coordinations. r²SCAN aged it by keeping whichever of 140 local disturbances lowered it, and relaxed its atoms and its period. It is one model of many possible local structures. The disorder of so small a cell leaves a built-in field of about 0.5 V/nm in the film, in HSE06, which shifts its levels with depth.", "method": "Plane-wave PAW DFT in our DFT code, with waves that fade out about a cutoff of 510 eV and end at 561, the one k-point (¼, ¼, ¼) and 0.01 eV of Gaussian smearing. The meta-GGA r²SCAN and the screened hybrid HSE06 each relaxed all the atoms, at a fixed lattice. The learned potential PET-MAD, which knows no charge, relaxed 56 starts of the bare defect and 48 with the passivant, and proposed their forms. Rough neutral single points, and then the relaxed states' orbitals, suggested which charges could be stable with the Fermi level between about -0.2 and 4.2 eV on HSE06's scale below. No charge past ±4 was tried, nor past ±2 in a cell that differs from the clean one only by an O atom or an added H. r²SCAN relaxed the likeliest forms, and any that were built by rule, with the charge +2, +1 or 0 when bare and +1, 0 or −1 with the passivant. In each charge that the bare defect or the passivated one held, it also relaxed any new form among the lowest two that another learned potential found from those forms and 32 or more distortions. For the bare and the passivated defect that search had two rounds, whose starts and forms are counted together, repeats included. The second had more and other distortions, and handed up to twice as many forms to r²SCAN. The search also started again from lower forms that other searches of this cell had reached. The bare defect's new moves were then tried in the passivated cell too. After that, each cell was started from the other's stable states, with the passivant taken out or put in as ions. HSE06 relaxed the lowest of them, and further starts. Each charge's lowest state was then solved again with a free spin and a search for lower electronic states. A charge counts only if it stays at the defect, and its periodic images are removed by this study's own solution of Komsa and Pasquarello's model for layered dielectrics. The single points are only of the charges that HSE06 holds. So small a cell can't show a shallow level. A layer's band edges are calculated apart, in the same functional on a k-mesh, and lined up by the potential at its inner atoms. They are the bulk material's, and lack a thin layer's confinement, though a monolayer's are those of the lone sheet. A crystal's have r²SCAN's shift from spin–orbit coupling, which nothing else has, and a glass's lie in the tails of its bands. No energy has vibrations or temperature.", "known_errors": "Against 10 measured activation energies of H₂'s reaction with dangling bonds and of the H's loss, with zero-point terms, HSE06 was 0.35 eV off on average (16% of their size). That missed our marks, but beat predicting no change between like cases. The others' mean misses were: HISS 0.36 eV (17%), r²SCAN 0.39 eV (18%). At the Si and Ge of a channel, its barriers counted from H₂ in the gas were on average 0.33 eV too low (21%), and its energies to free an H atom 0.48 eV too high (18%). Some of the measured barriers count from H₂ dissolved in the oxide, which could move that first error by 0.1 eV (6%) either way. Those are all in Si, SiGe, SiC or SiO₂, and no other material's, passivant's or step's energy was checked. r²SCAN's anharmonic X–H stretches were on average 2.6% from 12 measured ones, some of them on free surfaces. That failed our check, as it did no better between like cases than predicting no change. Against 10 measured levels of dangling bonds at Si and SiC under SiO₂, HSE06 was 0.58 eV off on average (28% of the gap). That failed our check, as it did no better between like cases than predicting no change. On Si its +1/0 levels were on average 0.31 eV too low (28%), and its 0/−1 levels 0.13 eV too high (12%). On SiC those of a C adatom over a second-layer C, which may not be the measured centre, were 2.01 eV too high (62%). Against 46 measured levels of main-group defects in bulk crystals, placed in the middle of such stacks' channels, HSE06 gave a value for 43, and was 0.13 eV off on average (7% of the gap). That missed our marks, but beat predicting no change between like cases. Against 24 measured levels of transition metals placed likewise, HSE06 was 0.18 eV off on average (13% of the gap). That passed our check. Against 9 measured levels in insulators, which are less surely assigned, HSE06 gave a value for 7, and was 0.54 eV off on average (8% of the insulator's calculated gap), mostly too low. That missed our marks, but beat predicting no change between like cases. Against 36 measured valence offsets at insulators, HSE06 was 0.73 eV off on average (36% of their size), mostly too low. That missed our marks, but beat predicting no change between like cases. HSE06's isotropic hyperfine couplings were a median of 22% from 9 measured ones. That missed our marks, but beat predicting no change between like cases. A 4×4 k-mesh moved r²SCAN's formation energies of seven defects by up to 0.03 eV (about 1%) in a stack on Si that is 12 Å wide, and a Si vacancy's by 0.18 eV (about 5%) in one of 11 Å. The search for forms had one round unless the method says two, and it can miss a lower one, above all in a glass. After one round, a harder search put some charge over 0.1 eV lower in r²SCAN in 18 of 70 random defects, by 0.55 eV on average (19% of those formation energies) and up to 1.3. After two, a third round did so in 8 of 50 others, by 0.47 eV on average (23% of those formation energies) and up to 1.0. A state with fewer than two unpaired electrons had our DFT code's light search for lower electronic states, and its standard one lowered none of 180 such states. In 139 defects, VASP's r²SCAN levels on the same structures differed by 0.02 eV on average (0.8% of the first layer's HSE06 gap). In 73 cases drawn at random, a wider search from another seed found a passivated form over 0.1 eV lower in r²SCAN for 21, by up to 3.44 eV (74% of its binding energy). In 69 cases, VASP's r²SCAN binding energy on the same structures differed by 0.03 eV on average (0.5%).", "notes": ["The lone interstitial: In HSE06's charge −1 it brings the new bonds In3–O212, Al128–F231, Al133–O230, Al139–O204, Al155–O221 and Al164–F231. Charge +1 is lower in part of the gap, with holes in a new bond between two of the stack's anions beside the F.", "At a level outside the gap of bixbyite In₂O₃, one of the two charges would in time give its carrier to those bands. It stays at the defect here, since this thin cell's gap is wider or its own atoms hold it.", "Bare: In HSE06's charge +2, +1 and 0 the stack has rebonded well beyond the defect, and an atom over 5 Å away has moved by over 1 Å. Its energy and levels include that rearrangement.", "Bare: No vacancy was annealed. An ionic glass can close up around an ionised one, so charge +2 may reach lower forms, which would raise its levels. In two bulk cells of amorphous IGZO, anneals gained 0.5 to 0.9 eV, though much of that may have been the glass's own ageing.", "Bare: The defect may have further levels in its own layer's wider gap, since a charge whose orbital lies in the bands of bixbyite In₂O₃ can't be kept on it here.", "With the passivant: In r²SCAN charge +1 lies 0.66 eV lower, by its relaxation alone, once the defect has moved to a site nearby, which isn't counted here.", "With the passivant: In HSE06 these atoms have left their sites in the clean stack, by up to 3.2 Å: in charge −1, F231. The energies and levels of such a charge include that rearrangement.", "With the passivant: In HSE06's charge +1 and −1 the stack has rebonded well beyond the defect, and an atom over 5 Å away has moved by over 1 Å. Its energy and levels include that rearrangement.", "Bare: In HSE06's charge +2 and +1 the atoms that have moved or rebonded reach nearly or right across the cell, so that form may need its own periodic images. "], "conventions": "Edges, levels and orbitals count from each functional's own valence edge of bixbyite In₂O₃, where that layer comes nearest to the bare defect, though a lone interstitial inside that layer counts from the edge at its own place. A built-in field makes that edge vary with depth, which moves any energy that changes the charge. A binding energy is what it takes to remove the passivant, and a reaction energy is negative where passivation gives energy off. An energy at an edge or at mid-gap has the Fermi level there in bixbyite In₂O₃, and each defect in its lowest held charge. Atoms keep their numbers in the clean stack, added ones follow those, and z runs across the layers. Each near atom is at its periodic image nearest the defect, so a bond may cross the cell's edge. An IAO charge is an atom's charge in our DFT code's intrinsic atomic orbitals.", "band_edges_eV": {"HSE06": {"bixbyite In₂O₃": {"valence": 0.0, "conduction": 2.6}, "amorphous Al₂O₃": {"valence": -0.17, "conduction": 5.27}}, "HISS": {"bixbyite In₂O₃": {"valence": 0.0, "conduction": 3.55}, "amorphous Al₂O₃": {"valence": -0.25, "conduction": 6.25}}, "TASK": {"bixbyite In₂O₃": {"valence": 0.0, "conduction": 2.67}, "amorphous Al₂O₃": {"valence": -0.13, "conduction": 5.99}}, "r²SCAN": {"bixbyite In₂O₃": {"valence": 0.0, "conduction": 1.67}, "amorphous Al₂O₃": {"valence": -0.05, "conduction": 4.32}}, "G₀W₀ from HSE06, in the bulk crystal, on HSE06's scale, with no like correction to the defect's levels": {"known_error": "G₀W₀'s edges aren't shown to be better than the hybrids'. It has no vertex terms or vibrations, its gap of Si is 1.41 eV, or 26% over the 1.12 measured at room temperature, and a start from r²SCAN made seven crystals' gaps 6 to 15% narrower.", "bixbyite In₂O₃": {"valence": -0.86, "conduction": 2.54}}}, "binding_energy_eV": {"against a free F atom": {"with both in charge +1": {"HSE06": 4.86, "HISS": 5.01, "r²SCAN": 5.26}, "at the valence edge": {"HSE06": 2.04, "HISS": 1.59, "r²SCAN": 3.22}, "at mid-gap": {"HSE06": 3.34, "HISS": 3.37, "r²SCAN": 4.06}, "at the conduction edge": {"HSE06": 4.64, "HISS": 5.01, "r²SCAN": 4.89}}, "against interstitial F, as found at one place 5.2 Å into the amorphous Al₂O₃": {"at the valence edge, with that as the fluoride ion": {"HSE06": 1.12, "r²SCAN": 1.15}, "at mid-gap, with that as the fluoride ion": {"HSE06": 1.12, "r²SCAN": 1.15}, "at the conduction edge, with that as the fluoride ion": {"HSE06": 1.12, "r²SCAN": 1.15}, "at the valence edge, with that in its lowest charge, which in HSE06 is +1": {"HSE06": -0.23, "r²SCAN": 1.15}}}, "reaction_energy_at_mid-gap_eV": {"exchanging atoms with F₂ molecules": {"HSE06": -2.57, "HISS": -2.72, "r²SCAN": -3.2}, "from HF, giving off 1/2 H₂": {"HSE06": 0.34, "HISS": 0.32, "r²SCAN": -0.38}}, "effect on the gap of bixbyite In₂O₃": {"bare, it has the charge +2 across the gap, as a fixed charge or an ionised donor; with the passivant, it has the charge +1 across the gap, as a fixed charge or an ionised donor": ["HSE06", "r²SCAN"], "bare, it has a deep level in the gap; with the passivant, it has the charge +1 across the gap, as a fixed charge or an ionised donor": ["HISS", "TASK"]}, "lowest_held_charges_as_the_Fermi_level_rises_through_that_gap": {"bare": {"HSE06": ["+2"], "HISS": ["+2", "+1"], "TASK": ["+2", "0"], "r²SCAN": ["+2"]}, "passivated": {"HSE06": ["+1"], "HISS": ["+1"], "TASK": ["+1"], "r²SCAN": ["+1"]}}, "charge_transition_levels_eV": {"bare": {"+2/+1": {"HSE06": 2.81, "HISS": 3.42, "TASK": 2.36, "r²SCAN": 2.04}, "+1/0": {"HSE06": 2.97, "HISS": 3.66, "TASK": 2.34, "r²SCAN": 2.19}}, "passivated": {"+1/−1": {"HSE06": 3.66, "HISS": 4.28, "TASK": 3.36, "r²SCAN": 2.96}}}, "agreement_of_the_functionals": {"spread_of_the_binding_energy_at_mid-gap": "0.72 eV, or 22% of HSE06's binding energy", "all_give_the_reaction_with_the_elements_one_sign": true}, "bare_at_mid-gap_in_HSE06": [{"charge": "+2", "net_spin_moment_mu_B": 0, "atoms": [{"atom": "Al127", "bonds_angstrom": {"O188": 1.71, "O216": 1.738, "O194": 1.819, "O180": 1.864}, "bond_angles_degrees": [88.4, 100.1, 103.4, 107.1, 123.7, 126.7], "iao_charge": 1.3, "iao_charge_in_the_clean_stack": 1.31}, {"atom": "Al130", "bonds_angstrom": {"O219": 1.75, "O176": 1.765, "O190": 1.773, "O113": 1.784}, "bond_angles_degrees": [96.2, 104.1, 105.0, 113.8, 116.5, 117.6], "iao_charge": 1.33, "iao_charge_in_the_clean_stack": 1.33}, {"atom": "In47", "bonds_angstrom": {"O219": 2.102, "O205": 2.11, "O99": 2.111, "O216": 2.147, "O98": 2.181}, "iao_charge": 1.25, "iao_charge_in_the_clean_stack": 1.26}, {"atom": "In45", "bonds_angstrom": {"O190": 2.069, "O97": 2.074, "O104": 2.075, "O86": 2.083}, "bond_angles_degrees": [81.8, 85.1, 89.3, 101.0, 110.7, 164.1], "iao_charge": 1.29, "iao_charge_in_the_clean_stack": 1.28}, {"atom": "In42", "bonds_angstrom": {"O194": 2.078, "O87": 2.113, "O86": 2.138, "O102": 2.14, "O103": 2.177}, "iao_charge": 1.27, "iao_charge_in_the_clean_stack": 1.26}, {"atom": "O117", "bonds_angstrom": {"Al121": 1.753, "Al156": 1.831, "In46": 2.318}, "bond_angles_degrees": [85.9, 108.9, 154.5], "iao_charge": -0.89, "iao_charge_in_the_clean_stack": -0.89}, {"atom": "O194", "bonds_angstrom": {"Al121": 1.804, "Al127": 1.819, "In42": 2.078}, "bond_angles_degrees": [90.9, 101.1, 136.0], "iao_charge": -0.88, "iao_charge_in_the_clean_stack": -0.85}, {"atom": "O116", "bonds_angstrom": {"Al159": 1.757, "Al160": 1.779, "Al153": 1.864}, "bond_angles_degrees": [92.2, 110.7, 112.7], "iao_charge": -0.89, "iao_charge_in_the_clean_stack": -0.88}], "distances_across_the_defect_angstrom": {"Al130–In45": 3.39, "Al127–In45": 3.49, "Al127–In47": 3.55, "Al130–In47": 3.63, "Al127–Al130": 3.9, "In47–In45": 3.95}, "new_bonds_angstrom": {"In46–O117": 2.32, "O116–Al160": 1.78, "Al127–O180": 1.86, "Al127–O194": 1.82, "Al130–O219": 1.75, "Al133–O230": 1.82, "Al139–O204": 2.03, "Al156–O203": 1.89, "Al164–O221": 1.84}, "broken_bonds_angstrom": {"In42–O117": 2.74, "In45–O194": 2.87, "O116–Al127": 3.64, "Al121–O188": 3.56, "Al128–O204": 2.9, "Al133–O196": 3.07, "Al133–O221": 3.1, "Al156–O180": 3.64, "Al160–O219": 3.3, "Al161–O230": 2.45, "Al164–O203": 2.73}, "largest_move_of_a_host_atom_angstrom": {"within 5 Å": 1.3, "beyond": 1.13}, "included_correction_for_periodic_images_eV": 0.31}], "passivated_in_HSE06": [{"charge": "+1", "net_spin_moment_mu_B": 0, "atoms": [{"atom": "F231", "bonds_angstrom": {"Al130": 1.963, "In47": 2.15, "In45": 2.177}, "bond_angles_degrees": [104.8, 113.7, 138.9], "iao_charge": -0.47}, {"atom": "In42", "bonds_angstrom": {"O194": 2.074, "O87": 2.126, "O102": 2.139, "O86": 2.149, "O103": 2.18}, "iao_charge": 1.27, "iao_charge_in_the_clean_stack": 1.26}, {"atom": "O117", "bonds_angstrom": {"Al121": 1.759, "Al156": 1.854, "In46": 2.365}, "bond_angles_degrees": [82.0, 110.4, 158.9], "iao_charge": -0.9, "iao_charge_in_the_clean_stack": -0.89}, {"atom": "In45", "bonds_angstrom": {"O97": 2.096, "O104": 2.108, "O190": 2.124, "O86": 2.155, "F231": 2.177}, "iao_charge": 1.31, "iao_charge_in_the_clean_stack": 1.28}, {"atom": "O194", "bonds_angstrom": {"Al127": 1.815, "Al121": 1.818, "In42": 2.074}, "bond_angles_degrees": [91.3, 98.8, 139.7], "iao_charge": -0.88, "iao_charge_in_the_clean_stack": -0.85}, {"atom": "O116", "bonds_angstrom": {"Al159": 1.715, "Al153": 1.807, "Al160": 1.862}, "bond_angles_degrees": [91.3, 115.6, 116.7], "iao_charge": -0.9, "iao_charge_in_the_clean_stack": -0.88}, {"atom": "Al127", "bonds_angstrom": {"O188": 1.724, "O216": 1.752, "O194": 1.815, "O180": 1.885}, "bond_angles_degrees": [88.0, 97.5, 104.2, 105.4, 119.4, 132.7], "iao_charge": 1.31, "iao_charge_in_the_clean_stack": 1.31}, {"atom": "Al121", "bonds_angstrom": {"O119": 1.75, "O117": 1.759, "O180": 1.793, "O194": 1.818}, "bond_angles_degrees": [90.8, 99.6, 103.1, 110.7, 117.7, 126.5], "iao_charge": 1.31, "iao_charge_in_the_clean_stack": 1.29}], "new_bonds_angstrom": {"In45–F231": 2.18, "In46–O117": 2.37, "In47–F231": 2.15, "O116–Al160": 1.86, "Al127–O180": 1.89, "Al127–O194": 1.82, "Al130–O219": 2.01, "Al130–F231": 1.96, "Al133–O230": 1.83, "Al139–O204": 2.08, "Al156–O203": 1.94, "Al164–O221": 1.84}, "broken_bonds_angstrom": {"In42–O117": 2.66, "In45–O194": 2.8, "O116–Al127": 3.34, "Al121–O188": 3.49, "Al128–O204": 2.75, "Al133–O196": 3.09, "Al133–O221": 3.09, "Al156–O180": 3.74, "Al161–O230": 2.4, "Al164–O203": 2.8}, "largest_move_of_a_host_atom_angstrom": {"within 5 Å": 1.16, "beyond": 1.18}, "included_correction_for_periodic_images_eV": 0.1, "near_atoms_angstrom": {"F231": [0.0, 0.0, 0.0], "Al130": [0.88, -1.3, 1.18], "In47": [1.2, 1.73, -0.43], "In45": [-1.68, -1.08, -0.86], "O190": [-0.6, -2.2, 0.58], "O219": [2.29, 0.11, 0.91], "O216": [-0.59, 2.48, 0.65], "Al127": [-1.62, 1.41, 1.58], "O188": [-1.31, -0.04, 2.45], "O104": [-0.18, -1.91, -2.08], "O98": [2.18, 0.53, -1.92], "O194": [-3.0, 0.99, 0.48], "O113": [2.08, -2.5, 0.49], "O86": [-2.42, 0.35, -2.29], "O99": [0.2, 2.74, -2.0], "O176": [0.96, -1.63, 2.93], "O116": [1.44, 1.26, 2.93], "Al160": [3.2, 1.06, 2.35], "Al153": [1.55, -0.26, 3.91], "O97": [-3.01, -2.35, -1.87], "In42": [-3.85, 1.62, -1.3], "O180": [-2.88, 2.15, 2.77], "O102": [-2.58, 3.21, -1.94], "Al159": [1.07, 2.68, 3.81], "Al121": [-4.19, 1.74, 1.63], "O119": [4.84, 0.41, 1.79], "O103": [4.94, 0.02, -1.88], "In46": [3.98, 4.11, -0.99], "O117": [-4.9, 3.04, 0.69], "O87": [4.84, 2.75, -2.34], "Al156": [4.31, 4.2, 1.78]}}, {"charge": "−1", "net_spin_moment_mu_B": 0, "atoms": [{"atom": "F231", "bonds_angstrom": {"Al151": 2.072, "In45": 2.089, "In48": 2.331}, "bond_angles_degrees": [87.9, 102.9, 142.9], "iao_charge": -0.5}, {"atom": "In42", "bonds_angstrom": {"O194": 2.045, "O86": 2.117, "O87": 2.131, "O102": 2.175, "O103": 2.189}, "iao_charge": 1.27, "iao_charge_in_the_clean_stack": 1.26}, {"atom": "O117", "bonds_angstrom": {"Al121": 1.756, "Al156": 1.806, "In46": 2.266}, "bond_angles_degrees": [85.9, 106.5, 160.3], "iao_charge": -0.9, "iao_charge_in_the_clean_stack": -0.89}, {"atom": "In45", "bonds_angstrom": {"F231": 2.089, "O104": 2.114, "O190": 2.231, "O86": 2.333, "In47": 2.839}, "iao_charge": 0.86, "iao_charge_in_the_clean_stack": 1.28}, {"atom": "O97", "bonds_angstrom": {"In37": 2.064, "In48": 2.068, "In34": 2.105}, "bond_angles_degrees": [103.7, 125.1, 130.8], "iao_charge": -0.85, "iao_charge_in_the_clean_stack": -0.81}, {"atom": "O194", "bonds_angstrom": {"Al121": 1.778, "Al127": 1.793, "In42": 2.045}, "bond_angles_degrees": [92.9, 104.6, 141.5], "iao_charge": -0.89, "iao_charge_in_the_clean_stack": -0.85}, {"atom": "In47", "bonds_angstrom": {"O99": 2.134, "O205": 2.16, "O98": 2.264, "O216": 2.287, "In45": 2.839}, "iao_charge": 0.96, "iao_charge_in_the_clean_stack": 1.26}, {"atom": "O219", "bonds_angstrom": {"Al130": 1.824, "Al160": 1.993, "In43": 2.24}, "bond_angles_degrees": [97.3, 121.1, 125.1], "iao_charge": -0.84, "iao_charge_in_the_clean_stack": -0.87}], "new_bonds_angstrom": {"In45–In47": 2.84, "In45–F231": 2.09, "In46–O117": 2.27, "In48–F231": 2.33, "O116–Al160": 1.85, "Al127–O180": 1.9, "Al127–O194": 1.79, "Al130–O219": 1.82, "Al133–O230": 1.82, "Al138–O193": 1.94, "Al139–O204": 1.99, "Al151–F231": 2.07, "Al156–O203": 1.86, "Al164–O221": 1.85}, "broken_bonds_angstrom": {"In42–O117": 2.73, "In45–O97": 3.45, "In45–O194": 2.94, "In47–O219": 2.57, "In48–O193": 3.47, "O116–Al127": 3.39, "Al121–O188": 3.52, "Al128–O204": 2.87, "Al133–O196": 3.17, "Al133–O221": 3.12, "Al156–O180": 3.54, "Al161–O230": 2.62, "Al164–O203": 2.78}, "largest_move_of_a_host_atom_angstrom": {"within 5 Å": 1.28, "beyond": 1.1}, "localised_orbitals": [{"eV": 1.84, "spin": "both", "filling": 1.0, "share_on_the_near_atoms": 0.49, "largest_shares": {"In45": 0.27, "In47": 0.16, "O216": 0.11, "O190": 0.06}}], "included_correction_for_periodic_images_eV": 0.01}], "higher_forms_with_the_passivant": {"charge +1": {"HSE06": [{"eV_higher": 0.14, "net_spin_moment_mu_B": 0, "new_bonds_angstrom": {"In45–F231": 2.26, "In47–F231": 2.28, "O115–Al130": 1.9, "Al127–O194": 2.19, "Al127–F231": 1.79, "Al130–O227": 2.11}, "broken_bonds_angstrom": {"Al133–O165": 2.88, "Al133–O217": 3.13, "Al150–O196": 3.0}}], "r²SCAN": [{"eV_higher": 0.21, "net_spin_moment_mu_B": 0, "new_bonds_angstrom": {"In45–F231": 2.25, "In47–F231": 2.28, "O115–Al130": 1.9, "Al127–O194": 2.18, "Al127–F231": 1.79, "Al130–O227": 2.1}, "broken_bonds_angstrom": {"Al133–O165": 2.87, "Al133–O217": 3.13, "Al150–O196": 3.01}}, {"eV_higher": 0.48, "net_spin_moment_mu_B": 0, "new_bonds_angstrom": {"In45–F231": 2.28, "In47–F231": 2.29, "Al127–F231": 1.77, "Al130–O203": 1.92, "Al130–O227": 2.13, "Al133–O230": 1.93, "Al164–O221": 1.85}, "broken_bonds_angstrom": {"Al133–O196": 2.98, "Al133–O221": 2.96, "Al148–O165": 2.5, "Al164–O203": 3.4}}, {"eV_higher": 0.71, "net_spin_moment_mu_B": 0, "new_bonds_angstrom": {"In45–F231": 2.19, "In47–F231": 2.28, "O115–Al130": 1.89, "O116–Al160": 1.99, "Al127–O194": 1.84, "Al127–F231": 1.79, "Al130–O227": 2.17}, "broken_bonds_angstrom": {"O116–Al127": 2.79, "Al121–O188": 2.86, "Al133–O165": 2.91, "Al133–O217": 3.11, "Al150–O196": 2.97}}, {"eV_higher": 1.44, "net_spin_moment_mu_B": 0, "new_bonds_angstrom": {"In45–F231": 2.05, "In46–O117": 2.2, "O116–Al160": 1.8, "Al127–O180": 1.91, "Al127–O194": 1.75, "Al130–O219": 1.75, "Al133–O230": 1.84, "Al136–O199": 2.27, "Al139–O204": 2.02, "Al156–O203": 1.85, "Al164–O221": 1.84}, "broken_bonds_angstrom": {"In42–O117": 3.07, "In45–O194": 3.39, "O116–Al127": 3.59, "Al121–O188": 3.56, "Al128–O204": 2.88, "Al133–O196": 3.04, "Al133–O221": 3.08, "Al156–O180": 3.75, "Al160–O219": 3.3, "Al161–O230": 2.38, "Al164–O203": 2.81}}, {"eV_higher": 1.67, "net_spin_moment_mu_B": 0, "new_bonds_angstrom": {"In34–F231": 2.2, "In44–F231": 2.32, "In46–O117": 2.31, "In48–F231": 2.33, "O116–Al160": 1.78, "Al127–O180": 1.88, "Al127–O194": 1.82, "Al130–O219": 1.75, "Al133–O230": 1.83, "Al139–O204": 2.01, "Al156–O203": 1.9, "Al164–O221": 1.85}, "broken_bonds_angstrom": {"In34–O97": 3.07, "In42–O117": 2.76, "In45–O194": 2.77, "In48–O114": 2.51, "O116–Al127": 3.59, "Al121–O188": 3.56, "Al128–O204": 2.93, "Al133–O196": 3.09, "Al133–O221": 3.11, "Al156–O180": 3.65, "Al160–O219": 3.27, "Al161–O230": 2.46, "Al164–O203": 2.72}}]}}, "charges_tried_and_not_held_with_the_passivant": {"HSE06": {"0": "an electron lay in the stack's own empty states, wholly or in part"}, "r²SCAN": {"0": "an electron lay in the stack's own empty states, wholly or in part"}}, "run_times": ["r²SCAN relaxation in our DFT code, 52 runs (229 to 231 atoms): 57 to 1,258 s each on 16 vCPUs (AMD EPYC, Intel Xeon).", "search of the defect's forms with the learned potential PET-MAD, 7 runs (229 to 231 atoms): 117 to 579 s each on 16 vCPUs (AMD EPYC, Intel Xeon).", "r²SCAN single point with a search for lower states in our DFT code, 8 runs (229 to 231 atoms): 100 to 168 s each on 16 vCPUs (AMD EPYC, Intel Xeon).", "r²SCAN rough single points on the proposed forms in our DFT code, 17 runs (229 to 231 atoms): 46 to 213 s each on 16 vCPUs (AMD EPYC, Intel Xeon).", "relaxations with a learned potential, and not DFT, 13 runs (229 to 231 atoms): 9 to 30 s each on one shared H100.", "HSE06 relaxation in our DFT code (230 atoms): 186 s on 16 vCPUs (AMD EPYC).", "HSE06 single point with a search for lower states in our DFT code (230 atoms): 371 s on 32 vCPUs (AMD EPYC).", "HSE06 relaxation in our DFT code, 9 runs (229 to 231 atoms): 12 to 23 s each on one H200.", "HSE06 single point with a search for lower states in our DFT code, 7 runs (229 to 231 atoms): 26 to 65 s each on one H200.", "r²SCAN relaxation in our DFT code, 23 runs (229 to 230 atoms): 11 to 29 s each on one H100.", "r²SCAN single point with a search for lower states in our DFT code, 5 runs (229 to 230 atoms): 10 to 19 s each on one H100.", "HSE06 relaxation in our DFT code, 6 runs (229 to 230 atoms): 12 to 52 s each on one H100.", "HSE06 single point with a search for lower states in our DFT code, 5 runs (229 to 230 atoms): 29 to 59 s each on one H100.", "HISS single point with a search for lower states in our DFT code, 5 runs (229 to 230 atoms): 43 to 72 s each on one H100.", "HISS single point with a search for lower states in our DFT code (230 atoms): 462 s on 32 vCPUs (AMD EPYC).", "TASK single point with a search for lower states in our DFT code, 5 runs (229 to 230 atoms): 10 to 13 s each on one H100.", "TASK single point with a search for lower states in our DFT code (230 atoms): 94 s on 16 vCPUs (AMD EPYC)."]}